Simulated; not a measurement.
{"formula": "Y5Cu", "space_group": "P4/mmm", "property": "electric field gradients and quadrupole couplings", "method": {"name": "r²SCAN", "program": "dft", "known_error": "These runs use the DFT code's usual PAW data, as the ground state did."}, "notes": ["The gradients are for atoms at rest. Vzz is the tensor's principal value of largest size. A coupling is the size of eQVzz/h, for the isotope's tabulated quadrupole moment Q (Stone, IAEA, INDC(NDS)-0833, 2021). A site's number counts its element's sites in the structure's order.", "The gradients are those of the magnetic state, whose order, uneven filling of the orbitals or slight distortion can give a site a gradient or an asymmetry that the structure's symmetry forbids. Where it makes a site's atoms differ, the largest is given. An NQR line leaves out the hyperfine field of that order, which would split it.", "The remaining notes are on the crystal's structure and ground state.", "r²SCAN can give a metal moments that are too large, or that the real one lacks, and can choose the wrong order."], "caution": "Some of these results are doubtful; see the notes after them.", "values": {"sites": {"Y1": {"Vzz_1e21_V_per_m2": -1.45, "asymmetry": 0.95}, "Y2": {"Vzz_1e21_V_per_m2": 0.51, "asymmetry": 0.9}, "Y3": {"Vzz_1e21_V_per_m2": -1.35, "asymmetry": 0.36}, "Cu": {"Vzz_1e21_V_per_m2": 0.42, "asymmetry": 0.21, "Vzz_axis": "along c", "isotope": "63Cu", "quadrupole_coupling_size_MHz": 2.24, "highest_NQR_line_MHz": 1.13}}}, "structure": {"cell": {"a": 3.553, "c": 13.918}, "sites": [["Y", "1a", 0, 0, 0], ["Y", "2g", 0, 0, 0.38], ["Y", "2h", 0.5, 0.5, 0.1869], ["Cu", "1d", 0.5, 0.5, 0.5]], "relaxed_in": "r²SCAN", "starting_structure": "a calculated one from the Alexandria database"}, "ground_state": {"method": "r²SCAN", "program": "dft", "energy_above_hull_meV_per_atom": 59, "magnetic_order": "antiferromagnetic"}, "notes_on_the_results": {"notes": ["At Cu, a coarser mesh of k-points changes the gradient by 7%.", "At Y1, Y2 and Y3, a coarser mesh of k-points may change the gradient by up to a quarter, or by 0.04 × 10²¹ V/m² where it is small.", "Where the asymmetry is near 1, Vzz's sign and axis say little.", "The remaining notes are on the crystal's structure and ground state.", "In its magnetic order, a distortion shifts atoms by up to 0.01 Å, which is averaged out in the structure that is given."]}, "run_times": {"this_property": ["r²SCAN single point with electric field gradients (12 atoms, 540 k-points, spin-polarised): 4.8 min on 16 vCPUs (Intel Xeon).", "r²SCAN single point with electric field gradients on a coarser k-mesh as a check (12 atoms, 256 k-points, spin-polarised): 6.4 min on 4 vCPUs (Intel Xeon).", "Together these used 1.7 vCPU-hours."]}}